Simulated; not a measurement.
{"formula": "Zn2Co3O8", "space_group": "P6_3mc", "property": "electric field gradients and quadrupole couplings", "method": {"name": "r²SCAN+U (U = 2.3 eV on Co)", "program": "dft", "known_error": "In our tests on 74 crystals, none a known magnet or with a U, 83 quadrupole couplings lay typically 10% from the measured ones, but small ones can be far off, and in four salts with nearly degenerate d orbitals Fe's Mössbauer splittings were mostly 1.6 to 3 times too large."}, "notes": ["The gradients are for atoms at rest. Vzz is the tensor's principal value of largest size. A coupling is the size of eQVzz/h, for the isotope's tabulated quadrupole moment Q (Stone, IAEA, INDC(NDS)-0833, 2021). A site's number counts its element's sites in the structure's order.", "The gradients are those of the magnetic state, whose order, uneven filling of the orbitals or slight distortion can give a site a gradient or an asymmetry that the structure's symmetry forbids. Where it makes a site's atoms differ, the largest is given. An NQR line leaves out the hyperfine field of that order, which would split it.", "The remaining notes are on the crystal's structure and ground state.", "In our tests on oxides, the gap in r²SCAN with a U missed measured ones by 0.5 eV on average, and was about as often too wide as too narrow.", "r²SCAN+U can choose the wrong magnetic order, or give one to a crystal that really has none."], "caution": "The crystal's structure or ground state is in some doubt; see the notes after the results.", "values": {"sites": {"Zn1": {"Vzz_1e21_V_per_m2": 0.7, "asymmetry": 0.01, "isotope": "67Zn", "quadrupole_coupling_size_MHz": 2.08, "highest_NQR_line_MHz": 0.623}, "Zn2": {"Vzz_1e21_V_per_m2": -1.91, "asymmetry": 0.03, "isotope": "67Zn", "quadrupole_coupling_size_MHz": 5.62, "highest_NQR_line_MHz": 1.69}, "Co": {"Vzz_1e21_V_per_m2": -12.5, "asymmetry": 0.03, "Vzz_axis": "towards a neighbouring O", "isotope": "59Co", "quadrupole_coupling_size_MHz": 127, "highest_NQR_line_MHz": 27.2}, "O1": {"Vzz_1e21_V_per_m2": -3.99, "asymmetry": 0.01, "isotope": "17O", "quadrupole_coupling_size_MHz": 2.47, "highest_NQR_line_MHz": 0.741}, "O2": {"Vzz_1e21_V_per_m2": -0.31, "asymmetry": 0.05, "isotope": "17O", "quadrupole_coupling_size_MHz": 0.189, "highest_NQR_line_MHz": 0.057}, "O3": {"Vzz_1e21_V_per_m2": -7.48, "asymmetry": 0.2, "isotope": "17O", "quadrupole_coupling_size_MHz": 4.63, "highest_NQR_line_MHz": 1.38}, "O4": {"Vzz_1e21_V_per_m2": -6.6, "asymmetry": 0.14, "isotope": "17O", "quadrupole_coupling_size_MHz": 4.09, "highest_NQR_line_MHz": 1.22}}}, "structure": {"cell": {"a": 5.645, "c": 9.215}, "sites": [["Zn", "2b", "1/3", "2/3", 0], ["Zn", "2b", "1/3", "2/3", 0.3956], ["Co", "6c", 0.1639, 0.8361, 0.6812], ["O", "2a", 0, 0, 0.0746], ["O", "2b", "1/3", "2/3", 0.7886], ["O", "6c", 0.1569, 0.8431, 0.2804], ["O", "6c", 0.4815, 0.5185, 0.5658]], "relaxed_in": "r²SCAN+U (U = 2.3 eV on Co)", "starting_structure": "a calculated one from the Materials Project"}, "ground_state": {"method": "r²SCAN+U", "program": "dft", "energy_above_hull_meV_per_atom": 112, "magnetic_order": "antiferromagnetic"}, "notes_on_the_results": {"notes": ["Among the atoms of Co, Vzz lies along 6 different directions.", "By Löwdin's projections, Co's d orbitals hold 7.10 electrons, and dxy + dx²−y² − (dxz + dyz)/2 − dz² is −0.48, with z along the axis of Vzz. These counts move charge from anions to cations, so they compare only between sites with like neighbours, and to about 0.03 electron. A positive imbalance makes Vzz more positive, but uneven p orbitals, which aren't counted, often outweigh it.", "The remaining notes are on the crystal's structure and ground state.", "Learned potentials relaxed some other structures of this formula and put them higher, and DFT didn't calculate them, so one may still be lower.", "The electrons with a U may settle in several states, and this is the lowest that a search found in this cell."]}, "run_times": {"this_property": ["r²SCAN+U single point with electric field gradients (52 atoms, 96 k-points, spin-polarised): 6.3 min on 16 vCPUs (AMD EPYC).", "r²SCAN+U single point (52 atoms, 96 k-points, spin-polarised): 5.3 min on 16 vCPUs (AMD EPYC).", "Together these used 3.1 vCPU-hours."]}}